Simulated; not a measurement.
{"formula": "CaMg11Al", "space_group": "C2/m", "property": "optical response and colour of a metal", "method": {"name": "r²SCAN", "program": "dft", "known_error": "In our tests on 21 metals, its reflectance near 633 nm missed the measured one by 4 percentage points in the median, but by 19 to 28 in copper, TiN and AuAl₂, and in an earlier test by 38 in VN."}, "notes": ["The spectrum is that of independent particles, without local fields or spin–orbit coupling. The free electrons' damping isn't calculated, but taken as 0.1 eV. The transitions between bands are smeared by 0.1 eV, and their lifetimes, which would smooth peaks and dips, are left out.", "A reflectance is a flat surface's at normal incidence, and the colour is that of its mirror reflection in daylight. They and ε are means over polarisations. The film is free-standing and has that mean ε, and the sunlight is AM1.5G. The sphere is far smaller than the wavelength, and a value for a range is a mean over photon energy.", "The lowest plasmon is taken as the first energy at which ε₁ rises through zero with an ε₂ under 2, or under 5 if that zero is sharp. The strongest peak of energy loss can lie far higher. Over 8 eV ε₁ often grazes zero, so the plasmon can be many eV wide, and another zero could have counted. Its energy hasn't been tested against measurement."], "structure": {"cell": {"a": 5.819, "b": 14.532, "c": 7.763, "beta": 111.2}, "sites": [["Ca", "2a", 0, 0, 0], ["Mg", "2c", 0, 0, 0.5], ["Mg", "4e", 0.25, 0.25, 0], ["Mg", "8j", 0.1045, 0.394, 0.2181], ["Mg", "8j", 0.1779, 0.1744, 0.3564], ["Al", "2d", 0, 0.5, 0.5]], "relaxed_in": "r²SCAN", "starting_structure": "a calculated one from the Alexandria database"}, "values": {"unscreened_plasma_energy_of_free_electrons_eV": 4.7, "least_unscreened_plasma_energy_over_polarisations_eV": 4.45, "polarisation_of_plasmon_and_onset": "in the direction in which the crystal conducts best", "lowest_plasmon_eV": 10.93, "interband_onset_eV": null, "reflectance_percent": {"450 nm": 85, "550 nm": 84, "633 nm": 84, "650 nm": 84}, "permittivity_at_633_nm": {"ε1": -28, "ε2": 16}, "interband_ε2": {"0.5 eV": 152, "0.75 eV": 87, "1 eV": 64, "1.25 eV": 50, "1.5 eV": 34, "2 eV": 14, "3 eV": 4.1, "5 eV": 1.1}, "plasmonic_quality_−ε1/ε2_at_633_nm": 1.8, "colour_CIELAB": {"L*": 93, "a*": 0, "b*": 0, "C*": 0}, "sunlight_absorbed_by_an_opaque_piece_percent": 17, "daylight_through_a_10_nm_film_percent": 22, "width_of_hyperbolic_range_eV": 0.0, "absorption_of_a_small_sphere_in_water_um2_per_um3": {"400 to 700 nm": 7.9, "700 to 1350 nm": 2.0}, "mean_interband_ε2_from_800_to_2500_nm": 70}, "ground_state": {"method": "r²SCAN", "program": "dft", "energy_above_hull_meV_per_atom": 29, "magnetic_order": "none"}, "notes_on_the_results": {"notes": ["The free electrons' plasma energy is 4.70 eV (5.2 along a, 4.5 along b and 4.4 perpendicular to the ab plane). The plasmon is given for light polarised in the direction in which the crystal conducts best. With the transitions between bands, the lowest plasmon lies at 10.93 eV, where that polarisation's ε₁ rises through zero and ε₂, with the free electrons' part, is 0.06.", "For light polarised in the direction in which the crystal conducts best, the ε₂ of the transitions between bands is already over 1 at 0.3 eV, the lowest energy that is looked at, so no onset is given. A clear window, in which it stays under 1 just above the plasmon, is looked for only where the plasmon lies under 5 eV.", "At 633 nm, depending on the polarisation, the reflectance runs from 83 to 85%, a contrast of 2 points.", "The absorption of a small sphere of it in water has no strong, clear peak between 0.5 and 5 eV, but rises to 418 μm² per μm³ by 5 eV. The sphere's plasmon needs ε₁ near −3.5 and a small ε₂."]}, "run_times": {"this_property": ["r²SCAN single point with independent-particle optics (13 atoms, 240 k-points, 155 bands, k·p interpolation between the k-points): 66 s on 16 vCPUs (AMD EPYC)."]}}